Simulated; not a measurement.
{"formula": "Cs2MnAuBr6", "space_group": "I4/mmm", "property": "a calculation that gave no result", "of": {"calculation": "a fit to the energies of spin orders", "settings": {"transition": "Curie"}}, "method": {"name": "a fit to the energies of spin orders, for the crystal as relaxed in r²SCAN+U+rVV10 (U = 1.7 eV on Mn)", "program": "The DFT code for the ground state"}, "notes": ["The remaining notes are on the crystal's structure and ground state.", "In our tests on five chlorides and bromides, the gap in r²SCAN with a U was up to 1.5 eV too narrow.", "r²SCAN+U+rVV10 can choose the wrong magnetic order, or give one to a crystal that really has none."], "caution": "The crystal's structure or ground state is in some doubt; see the notes after the results.", "structure": {"cell": {"a": 7.519, "c": 11.29}, "sites": [["Cs", "4d", 0, 0.5, 0.25], ["Mn", "2a", 0, 0, 0], ["Au", "2b", 0, 0, 0.5], ["Br", "4e", 0, 0, 0.2219], ["Br", "8h", 0.2563, 0.2563, 0]], "relaxed_in": "r²SCAN+U+rVV10 (U = 1.7 eV on Mn)", "starting_structure": "a calculated one from the Alexandria database"}, "ground_state": {"method": "r²SCAN+U+rVV10", "program": "dft", "energy_above_hull_meV_per_atom": 63, "magnetic_order": "ferrimagnetic"}, "notes_on_the_results": {"notes": ["The calculation in r²SCAN+U+rVV10 (U = 1.7 eV on Mn) gave no ordering temperature. The couplings were to be fitted to the energies of collinear orders. 12 runs were made, in cells of up to 80 atoms, of which 7 are left out, for moments that changed their sizes or directions. The k-meshes have 8 to 16 points. That leaves too few to fix the couplings, so there are no values. Spins that turn over or change size with their order don't follow a Heisenberg model.", "The remaining notes are on the crystal's structure and ground state.", "The crystal's relaxation moved far from the starting structure."]}, "run_times": {"this_calculation": ["r²SCAN+U+rVV10 single point, 12 runs (spin-polarised): from 30 s (40 atoms, 16 k-points) to 2.2 min (80 atoms, 8 k-points) on 16 vCPUs (Intel Xeon), summing to 13 min."]}}